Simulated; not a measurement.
{"formula": "Cs3HF2", "space_group": "P-3m1", "property": "spin–orbit splittings at the band edges", "method": {"name": "r²SCAN with spin–orbit coupling", "program": "dft", "known_error": "In our tests on 11 semiconductors with no atom heavier than tellurium, r²SCAN's split-off energies were typically 5% under the measured ones (in Carrier and Wei, arXiv:cond-mat/0403409), while its gaps are usually too narrow, and its spin splittings have had only one test against measurement (Sakano et al., arXiv:1205.3005)."}, "notes": ["The bands, and so the gap, were made self-consistent with spin–orbit coupling, with no atom moved.", "The crystal has an inversion, which with time reversal keeps every level twofold, so no band's spins are split.", "The remaining notes are on the crystal's structure and ground state.", "The gap in r²SCAN+rVV10 is typically 20 to 30% too narrow, by our tests."], "values": {"r²SCAN_gap_without_the_coupling_eV": 3.67, "r²SCAN_gap_with_the_coupling_eV": 3.67, "valence_top_at": "H", "conduction_bottom_at": "A", "valence_spin_splitting_meV": 0, "valence_spin_splitting_coefficient_α_eV_Å": 0, "conduction_spin_splitting_meV": 0, "conduction_spin_splitting_coefficient_α_eV_Å": 0}, "structure": {"cell": {"a": 4.266, "c": 10.524}, "sites": [["Cs", "1a", 0, 0, 0], ["Cs", "2d", "1/3", "2/3", 0.3207], ["H", "1b", 0, 0, 0.5], ["F", "2d", "1/3", "2/3", 0.8397]], "relaxed_in": "r²SCAN+rVV10", "starting_structure": "a calculated one from the Open Quantum Materials Database"}, "ground_state": {"method": "r²SCAN+rVV10", "program": "dft", "energy_above_hull_meV_per_atom": 5, "magnetic_order": "none"}, "notes_on_the_results": {"notes": ["Without the coupling, neither edge is a threefold level that lies clear of the other bands, so no split-off energy is given."]}, "run_times": {"this_property": ["r²SCAN single point, 2 runs (6 atoms): 5 s (81 k-points) and 7 s (243 k-points) on 4 vCPUs (Intel Xeon).", "r²SCAN single point with band energies, 2 runs (6 atoms, 81 k-points): 7 s (bands at 27 k-points) and 9 s (bands at 59 k-points) on 4 vCPUs (Intel Xeon).", "r²SCAN+SOC single point with band energies (6 atoms, 81 k-points, with a search for the band edges over many further k-points): 5 s on 16 vCPUs (Intel Xeon).", "Together these used 3.2 vCPU-minutes."]}}